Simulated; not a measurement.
{"formula": "SrCa2Te3", "space_group": "Immm", "property": "point defect", "of": {"defect": "La on Ca's site"}, "method": {"name": "r²SCAN+rVV10 supercell at one k-point, searched from several starting structures in PBEsol, corrected for its size, and set against HSE06's band edges", "program": "VASP 6.6.1, with our DFT code for the band edges and the permittivity, and pydefect 0.10.1 for the correction"}, "notes": ["Charges from +1 to −3 were calculated, in a supercell of 48 atoms whose images lie 11.2 Å apart. There, at one mean-value k-point, away from Γ, VASP relaxed 19 defect structures with PBEsol, and then, with r²SCAN+rVV10, the best at each charge that the defect held. A relaxation stops, often at its first step in the second functional, once it is predicted to gain under 4 meV more in the first or 8 meV in the second, and that gain is counted. One that runs out of steps may have up to 50 meV left. The size correction (after Kumagai and Oba) uses a static permittivity of 11.0 to 11.6 by axis.", "Only the nearest neighbours are listed, so longer bonds may be left out.", "The remaining notes are on the crystal's structure and ground state.", "The gap in r²SCAN+rVV10 is typically 20 to 30% too narrow, by our tests.", "With spin–orbit coupling a gap in r²SCAN+rVV10 is usually too narrow, so it needn't be nearer the real one than the gap without."], "caution": "Some of these results are doubtful; see the notes after them.", "values": {"host_band_gap_eV": 2.33, "stable_charges": [1, 0], "further_charges_may_be_stable": true, "transition_levels": [{"charges": "+1/0", "above_valence_band_eV": null, "below_conduction_band_eV": null}], "formation_energy_with_fermi_level_at_valence_band_top_eV": {"+1": -1.65, "0": null}, "formation_energy_with_fermi_level_in_mid_gap_eV": -0.49, "growth_for_these_energies": {"favours_the_defect": "most", "chemical_potentials_from_elements_at_0_K_eV": {"La": 0.0, "Ca": -0.17}, "in_equilibrium_with": ["the phases into which the crystal would decompose, in its place", "solid CaTe from the Materials Project", "solid LaTe from the Materials Project"]}, "unpaired_electrons": {"+1": 0, "0": 1}}, "structure": {"cell": {"a": 4.561, "b": 6.472, "c": 13.688}, "sites": [["Sr", "2a", 0, 0, 0], ["Ca", "4i", 0, 0, 0.3345], ["Te", "2d", 0.5, 0, 0.5], ["Te", "4j", 0.5, 0, 0.1738]], "relaxed_in": "r²SCAN+rVV10", "starting_structure": "a calculated one from the Alexandria database"}, "ground_state": {"method": "r²SCAN+rVV10", "program": "our DFT code", "energy_above_hull_meV_per_atom": 11, "magnetic_order": "none"}, "notes_on_the_results": {"notes": ["Aligned by the mean electrostatic potential, HSE06's valence-band top lies 0.24 eV below r²SCAN+rVV10's, and its conduction-band bottom 0.16 eV above r²SCAN+rVV10's, whose gap is 1.92 eV with the supercell's settings. These values leave out spin–orbit coupling, which narrows the ground state's gap by 0.27 eV. Unless it is said below, a deep level stays put while those edges move, so its depth changes by that edge's shift.", "At a charge of 0 the electron has a wide orbital made of the band's own states, so that electron's energy is counted from the conduction-band bottom, and moves with it from r²SCAN to HSE06.", "At a charge of +1, it has 6 Te at 3.18 to 3.22 Å, where Ca had 6 Te at 3.17 to 3.24 Å. At a charge of 0, with one unpaired electron and 32% of the atoms' spin on one La, it has 6 Te at 3.20 to 3.24 Å, where Ca had 6 Te at 3.17 to 3.24 Å.", "These energies put the crystal 11 meV per atom above its competing phases of other formulas, which is within the functional's error, so it is taken as level with them, which narrows the chemical potentials' range or fixes them.", "Where La has a partly filled d or f shell, its levels are less sure, since r²SCAN misplaces such a shell. At a charge of −1 the extra electrons spread widely from each of the search's usual starting structures that settled in PBEsol, whose conduction band lies too low. So four distorted starting structures were relaxed again at a k-point where that band lies 0.68 eV higher. None gave a settled structure with those electrons localised in the gap. A DX centre isn't ruled out.", "At a charge of 0 the electron settles on La, whose empty 4f levels r²SCAN puts too low, so that charge's energy and levels aren't settled.", "These numbers aren't settled, and are only for information. With the Fermi level at the valence-band top, the formation energy came out at 0.55 eV at a charge of 0. Counted from the valence-band top, the runs put the level (+1/0) at 2.21 eV.", "With the Fermi level at the valence-band top, the formation energy is 3.03 eV at a charge of −1 and 5.68 eV at −2. By these runs those charges are never stable, and in a larger cell the defect may not keep them.", "With the Fermi level less than 1.65 eV above the valence-band top its energy is below zero, so it would form until it had pushed the Fermi level back."], "on_the_method": {"known_error": "Twenty donors' levels were 0.15 eV from measured ones on average, but the seven deeper than 0.1 eV were 0.4 off and the worst 1.4; formation energies were 0.5 eV off for Schottky and Frenkel pairs, nearly all in halides, and a like calculation of neutral oxygen vacancies was 0.8 eV off."}}, "run_times": {"this_property": ["Our DFT code, r²SCAN single point, 2 runs (6 atoms): 6 s (48 k-points) and 11 s (192 k-points) on 4 vCPUs (AMD EPYC).", "Our DFT code, r²SCAN single point with band energies, 3 runs (6 atoms, 48 k-points): from 11 s (bands at 18 k-points) to 15 s (bands at 38 k-points) on 4 vCPUs (AMD EPYC), summing to 39 s.", "Our DFT code, HSE06 single point with band energies (6 atoms, 48 k-points, bands at 2 k-points): 47 s on 16 vCPUs (Intel Xeon).", "Our DFT code, r²SCAN single point with band energies (6 atoms, 135 k-points, bands at 4 k-points): 7 s on 4 vCPUs (Intel Xeon).", "Our DFT code, r²SCAN DFPT Γ-point phonons, permittivity and Born charges with their ground state (6 atoms, 72 k-points, further k-points of its own for the field's response): 32 s on 16 vCPUs (Intel Xeon).", "pydefect, finite-size charge corrections, 20 runs: 1 to 3 s each on 4 vCPUs (AMD EPYC), summing to 49 s.", "Its runs, timed or not, include those on the perfect crystal, and any on an element, but not those behind its hull of competing phases."]}}